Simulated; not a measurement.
{"case": "Al in place of Si at the interface of SiO₂ on Si(111), graded model", "method": "The results below are calculated by density functional theory, and not measured. Each follows the name of its functional. The learned potential PET-MAD relaxed 268 starting structures. From its lowest and displacements of the best, r²SCAN in our DFT code (PAW, 500 eV, Gaussian smearing of 0.1 eV) relaxed 26 to 0.02 eV/Å on a shifted 3×3 k-mesh, and gave the listed sites' values on 6×6. The slab has a dipole correction. Its two ends are held, at the distance that PET-MAD's relaxation or else the clean cell gave, unless r²SCAN's stress across it was over 0.3 GPa and so reset that. HSE06, also in our DFT code, ran on the whole cell at r²SCAN's structures. Its value is its difference from r²SCAN on 3×3, added to r²SCAN's. Taking that on 2×2 instead moves the energies and shifts that are given by up to 0.07 eV. For the lower density, only each region's lowest site, and any undistorted rival of a distorted one, were relaxed again by r²SCAN in a wider cell, with spin where they had it and values on 3×3. The meshes leave a change of under about 0.03 eV between the densities unresolved. A site has spin only where a moment is given, but HSE06 also allows it on the others that have no wide gap. Nothing has spin–orbit coupling.", "check_against_measurements": "This method failed its check against measurements: at Si/SiO₂, r²SCAN missed six segregation energies from silicon's interior by 0.46 eV (root mean square), binding all five donors and acceptors 0.4 to 0.5 eV too weakly, and HSE06 did no better. Four energies that involve the oxide's interior put the dopant 2.5 to 4.6 eV too high there, and five potential steps missed measured changes in the band offset, mostly at unknown densities of dopant, by 1.06 eV, against 0.64 eV for guessing no change. No measurement tested the offsets themselves, which site is lowest, or any interface but SiO₂ on Si and on SiC.", "numerical_checks": "In 13 cases at insulators, r²SCAN single points in VASP came within 0.06 eV of our DFT code's for one segregation energy each and any shift, and a finer k-mesh moved those by up to 0.03 eV. A longer search found one lower site for that energy, of N by 0.18 eV, and a form of Se in Si that only a dense sheet can take.", "limits": "This is one ordered interface at 0 K, with one dopant atom in each cell. It has no steps, dislocations, vacancies, clusters or second phases, which can dominate a real sample, and nothing tests whether so much of the dopant would dissolve.", "interface": "Calculated figures here are r²SCAN's, unless another method is named. The slab has 31 Å of Si(111), at r²SCAN's lattice constant (a = 5.444 Å), under 14 Å of SiO₂. The oxide is one small network of SiO₄ tetrahedra, of about 2.1 g/cm³ on average, which stands in for the glass but repeats with the cell. The middle of its widest cage is about 3.1 Å from the nearest atom. No bond dangles, and hydrogen closes both outer faces. The cell has four Si atoms that bond both to O and to the semiconductor, with which they are counted. They lie over 2.3 Å of height, and of them two have one O neighbour and two have three O neighbours. One O atom bridges two of them. It is from 256 networks that were annealed by switching bonds under a model of springs. Of the denser ones with this bonding, the learned potential PET-MAD picked and annealed four of low energy, and r²SCAN's energies chose among those. A real interface has many local structures, and this is only one. It was relaxed in r²SCAN with its top free, and its outer atoms at both ends are held from then on. Two dozen coolings of 3 ps with PET-MAD, which began at 700 to 1900 K, all returned to it.", "definitions": "The segregation energy is that of the cell with Al on the lowest site found at the interface, less that with it on the lowest found in one side's interior, both in place of Si. It is negative where the dopant prefers the interface, which reaches from about 3.8 Å under the boundary to 3.1 Å over it. The boundary is the height at which Si, below, meets SiO₂. The energies in sites count from that lowest site at the interface. Every cell is neutral and has one dopant, so in an interior too the dopants form a sheet. Its carriers can pass to the other side, 1 to 2 nm away, so that reference isn't a bulk crystal's at a set Fermi level. The shift, or potential step, is the rise that the dopant gives to the bands of SiO₂ against those of Si, from the electrostatic potential at each side's deep atoms. Al was also tried in place of O or as an interstitial, with DFT only where the potential put that near the lowest. Sites that replace different atoms are compared at the chemical potentials that the crystals Si and SiO₂ set, which is the oxygen-poor limit, with silica or germania in the quartz form.", "warnings": ["Some of these results are doubtful; see the notes after them."], "dopant_density_in_1e14_per_cm2": 1.95, "segregation_energy_eV": {"from the interior of Si": {"r2SCAN": -0.98, "HSE06": -1.01}, "from the interior of SiO₂": {"r2SCAN": null, "HSE06": null}}, "potential_step_eV": {"r2SCAN": 0.47, "HSE06": 0.44}, "lowest_site_at_the_interface": {"relaxed_in": "r2SCAN", "place": "the first atomic layer of Si", "sort": "in place of Si", "height_over_the_boundary_A": 0.8, "neighbours": "3 O at 1.70 to 1.72 Å", "replaces_atom": 91, "moment_muB": {"r2SCAN": 1.0}}, "partition_energy_eV": {"inside SiO₂ less inside Si": {"r2SCAN": null, "HSE06": null}}, "at_a_lower_density_in_r2SCAN": {"dopant_density_in_1e14_per_cm2": 0.65, "segregation_energy_eV": {"from the interior of Si": -1.27, "from the interior of SiO₂": null}, "potential_step_eV": 0.61, "neighbours_at_the_interface": "3 O at 1.74 to 1.78 Å and 1 Si at 2.48 Å"}, "sites": [{"relaxed_in": "r2SCAN", "place": "the interior of Si", "sort": "in place of Si", "height_over_the_boundary_A": -14.4, "neighbours": "4 Si at 2.42 to 2.43 Å", "replaces_atom": 33, "counts_as_the_interface": false, "energy_eV": {"r2SCAN": 0.98, "HSE06": 1.01}}, {"relaxed_in": "r2SCAN", "place": "the sixth atomic layer of Si", "sort": "in place of Si", "height_over_the_boundary_A": -8.1, "neighbours": "4 Si at 2.41 to 2.43 Å", "replaces_atom": 17, "counts_as_the_interface": false, "energy_eV": {"r2SCAN": 0.98}, "raises_the_upper_ends_levels_against_the_lowers_by_eV": {"r2SCAN": 0.15}}, {"relaxed_in": "r2SCAN", "place": "the third atomic layer of Si", "sort": "in place of Si", "height_over_the_boundary_A": -2.6, "neighbours": "4 Si at 2.43 to 2.45 Å", "replaces_atom": 7, "counts_as_the_interface": true, "energy_eV": {"r2SCAN": 0.96}, "potential_step_eV": {"r2SCAN": 0.19}}, {"relaxed_in": "r2SCAN", "place": "the first atomic layer of Si", "sort": "in place of Si", "height_over_the_boundary_A": -1.6, "neighbours": "1 O at 1.71 Å and 3 Si at 2.47 Å", "replaces_atom": 85, "counts_as_the_interface": true, "energy_eV": {"r2SCAN": 0.28}, "potential_step_eV": {"r2SCAN": 0.39}}, {"relaxed_in": "r2SCAN", "place": "the first atomic layer of Si", "sort": "in place of Si", "height_over_the_boundary_A": 0.8, "neighbours": "3 O at 1.72 to 1.74 Å and 1 Si at 2.64 Å", "replaces_atom": 100, "moment_muB": {"r2SCAN": 0.5}, "counts_as_the_interface": true, "energy_eV": {"r2SCAN": 0.0, "HSE06": 0.14}, "potential_step_eV": {"r2SCAN": 1.03, "HSE06": 0.8}}, {"relaxed_in": "r2SCAN", "place": "the first atomic layer of Si", "sort": "in place of Si", "height_over_the_boundary_A": 0.8, "neighbours": "3 O at 1.70 to 1.72 Å", "replaces_atom": 91, "moment_muB": {"r2SCAN": 1.0}, "counts_as_the_interface": true, "energy_eV": {"r2SCAN": 0.0, "HSE06": 0.0}, "potential_step_eV": {"r2SCAN": 0.47, "HSE06": 0.44}}, {"relaxed_in": "r2SCAN", "place": "the interface", "sort": "in place of Si", "height_over_the_boundary_A": 1.2, "neighbours": "4 O at 1.70 to 1.79 Å", "replaces_atom": 101, "counts_as_the_interface": true, "energy_eV": {"r2SCAN": 0.28}, "potential_step_eV": {"r2SCAN": 2.15}}, {"relaxed_in": "r2SCAN", "place": "the interior of SiO₂", "sort": "in place of Si", "height_over_the_boundary_A": 5.9, "neighbours": "4 O at 1.70 to 1.76 Å", "replaces_atom": 4, "moment_muB": {"r2SCAN": 0.6}, "counts_as_the_interface": false, "energy_eV": {"r2SCAN": 1.89}, "raises_the_upper_ends_levels_against_the_lowers_by_eV": {"r2SCAN": 2.39}}], "change_in_an_electrons_potential_energy": {"about": "In r²SCAN, with the dopant on that lowest site: the median over the other atoms in slices of 4 Å, against the deep atoms of Si.", "height_over_the_boundary_A": [-31, -26, -22, -18, -14, -9, -5, -2, 2, 6, 9, 13], "eV": [0.0, 0.0, 0.0, 0.0, 0.0, 0.01, 0.04, 0.17, 0.62, 0.48, 0.47, 0.47]}, "why_null": ["For r²SCAN's segregation energy from SiO₂, HSE06's segregation energy from SiO₂, r²SCAN's partition energy, HSE06's partition energy and the lower density's energy from SiO₂: inside SiO₂ the dopant trades charge with Si, so that its energy there is largely that of charging the slab, and depends on its depth."], "structures": {"about": "Cartesian positions in Å, both relaxed in r²SCAN. The doped one has the lowest site at the interface, and began from PET-MAD's relaxed structure. Atoms count from 1.", "cell": [[7.6995, 0.0, 0.0], [-3.8497, 6.668, 0.0], [0.0, 0.0, 60.2176]], "boundary_z": 38.9, "held_atoms": [73, 74, 75, 76, 77, 78, 79, 80, 81, 82, 83, 84, 88, 96, 98, 102, 103, 104, 105, 108, 119, 133, 134, 135], "clean": ["Si 3.789 2.244 37.041", "Si -1.295 5.736 52.048", "Si -1.685 6.192 42.658", "Si 0.857 3.783 44.767", "Si 0.052 4.453 36.279", "Si 3.838 4.460 36.265", "Si 5.787 1.191 36.308", "Si 1.938 1.031 36.270", "Si 0.026 4.449 33.906", "Si 3.858 4.452 33.897", "Si 5.790 1.135 33.926", "Si 1.940 1.076 33.901", "Si 3.856 2.221 33.125", "Si 1.939 5.578 33.122", "Si -1.907 5.536 33.100", "Si 0.024 2.221 33.125", "Si 3.861 2.222 30.768", "Si 1.938 5.566 30.765", "Si -1.909 5.547 30.750", "Si 0.017 2.223 30.769", "Si 0.015 0.002 29.978", "Si 1.938 3.340 29.984", "Si -1.912 3.325 29.975", "Si 3.861 0.002 29.975", "Si 0.012 0.001 27.621", "Si 1.936 3.336 27.625", "Si -1.913 3.329 27.619", "Si 3.861 0.001 27.619", "Si 0.010 4.445 26.836", "Si 3.861 4.446 26.837", "Si 5.786 1.109 26.831", "Si 1.935 1.114 26.836", "Si 0.009 4.445 24.479", "Si 3.859 4.445 24.479", "Si 5.784 1.110 24.475", "Si 1.934 1.113 24.479", "Si 3.859 2.223 23.692", "Si 1.934 5.556 23.692", "Si -1.916 5.558 23.694", "Si 0.009 2.223 23.692", "Si 3.858 2.223 21.335", "Si 1.933 5.556 21.335", "Si -1.917 5.557 21.336", "Si 0.008 2.223 21.335", "Si 0.007 0.001 20.550", "Si 1.932 3.334 20.549", "Si -1.918 3.335 20.550", "Si 3.857 0.001 20.550", "Si 0.006 0.000 18.193", "Si 1.931 3.334 18.192", "Si -1.919 3.335 18.193", "Si 3.855 0.001 18.193", "Si 0.005 4.446 17.407", "Si 3.855 4.446 17.407", "Si 5.780 1.112 17.407", "Si 1.930 1.112 17.407", "Si 0.004 4.446 15.050", "Si 3.853 4.446 15.050", "Si 5.778 1.112 15.050", "Si 1.928 1.112 15.050", "Si 3.853 2.223 14.264", "Si 1.928 5.557 14.264", "Si -1.922 5.557 14.264", "Si 0.003 2.223 14.264", "Si 3.851 2.223 11.908", "Si 1.926 5.557 11.908", "Si -1.923 5.557 11.908", "Si 0.001 2.223 11.908", "Si -3.849 6.669 11.122", "Si 1.926 3.335 11.122", "Si -1.924 3.335 11.122", "Si 0.001 6.669 11.122", "Si 0.000 0.000 8.771", "Si 1.925 3.334 8.771", "Si -1.925 3.334 8.771", "Si 3.850 0.000 8.771", "Si 0.000 4.445 7.985", "Si 3.850 4.445 7.985", "Si 5.775 1.111 7.985", "Si 1.925 1.111 7.985", "H 0.000 4.445 6.500", "H 3.850 4.445 6.500", "H 5.775 1.111 6.500", "H 1.925 1.111 6.500", "Si -1.904 5.469 37.110", "Si 3.105 3.646 46.582", "Si 1.947 5.629 37.051", "Si 0.080 0.818 52.317", "Si -2.746 5.653 45.387", "Si -0.093 1.109 43.765", "Si 3.566 2.228 39.372", "Si 1.337 6.177 42.765", "Si 0.084 2.233 37.060", "Si -0.803 4.765 47.230", "Si 5.786 0.023 39.936", "Si 1.693 5.577 51.479", "Si 1.680 5.871 48.412", "Si 5.804 2.817 51.201", "Si 5.242 2.240 48.218", "Si 0.310 2.206 39.399", "Si -1.910 4.358 40.043", "H 4.906 2.483 52.315", "H 0.330 1.313 53.677", "H -1.383 5.410 53.483", "H 1.671 4.153 51.835", "O -0.533 3.471 40.025", "O -1.376 3.331 47.708", "O 0.215 6.229 51.703", "O 5.087 2.383 49.819", "O 5.704 0.724 47.874", "O -1.918 5.229 41.394", "O 1.965 5.642 38.703", "O 1.986 2.980 45.621", "O 3.679 0.086 42.663", "O 2.537 4.843 47.514", "O -1.851 5.404 44.061", "O 4.409 3.483 40.011", "O 1.441 4.862 43.708", "O 2.789 6.329 52.411", "O 1.941 2.199 39.789", "O 1.048 0.706 42.669", "O 3.819 2.529 47.499", "O 0.120 5.420 48.374", "O 1.867 5.801 41.282", "O -1.902 5.364 38.763", "O -1.954 5.821 46.794", "O -0.049 2.699 43.995", "O 4.413 0.911 39.868", "O 6.118 0.715 43.301", "O 4.131 4.284 45.526", "O 0.046 4.585 45.885", "O 2.169 5.783 49.944", "O -0.477 2.026 51.377", "O -1.619 4.412 51.168", "O 1.471 0.231 51.704", "O 7.172 0.895 39.934", "O 0.210 0.306 45.146"], "doped": ["Si 3.843 2.195 36.852", "Si -1.295 5.736 52.049", "Si -1.661 6.229 42.650", "Si 0.850 3.789 44.764", "Si 0.040 4.408 36.231", "Si 3.873 4.441 36.230", "Si 5.816 1.096 36.234", "Si 1.910 1.025 36.265", "Si 0.036 4.415 33.860", "Si 3.883 4.417 33.847", "Si 5.808 1.083 33.852", "Si 1.957 1.058 33.870", "Si 3.875 2.187 33.074", "Si 1.955 5.528 33.064", "Si -1.888 5.516 33.058", "Si 0.039 2.189 33.074", "Si 3.875 2.191 30.714", "Si 1.956 5.527 30.707", "Si -1.895 5.524 30.702", "Si 0.033 2.191 30.715", "Si 0.030 -0.029 29.921", "Si 1.953 3.305 29.922", "Si -1.896 3.299 29.927", "Si 3.879 -0.029 29.922", "Si 0.026 -0.026 27.563", "Si 1.950 3.308 27.563", "Si -1.899 3.305 27.566", "Si 3.876 -0.026 27.563", "Si 0.024 4.419 26.778", "Si 3.876 4.419 26.778", "Si 5.800 1.085 26.775", "Si 1.950 1.086 26.776", "Si 0.021 4.423 24.418", "Si 3.872 4.422 24.418", "Si 5.796 1.089 24.416", "Si 1.947 1.089 24.417", "Si 3.871 2.201 23.629", "Si 1.946 5.534 23.631", "Si -1.904 5.535 23.630", "Si 0.021 2.201 23.630", "Si 3.867 2.205 21.271", "Si 1.942 5.538 21.271", "Si -1.908 5.538 21.271", "Si 0.017 2.205 21.271", "Si 0.016 -0.017 20.484", "Si 1.941 3.317 20.483", "Si -1.908 3.317 20.483", "Si 3.866 -0.018 20.484", "Si 0.013 -0.014 18.125", "Si 1.938 3.320 18.124", "Si -1.912 3.320 18.124", "Si 3.863 -0.014 18.125", "Si 0.012 4.432 17.337", "Si 3.862 4.432 17.337", "Si 5.787 1.098 17.337", "Si 1.937 1.098 17.337", "Si 0.009 4.436 14.978", "Si 3.859 4.436 14.978", "Si 5.783 1.102 14.978", "Si 1.934 1.102 14.978", "Si 3.858 2.214 14.190", "Si 1.933 5.548 14.190", "Si -1.917 5.548 14.190", "Si 0.008 2.214 14.190", "Si 3.854 2.218 11.832", "Si 1.930 5.552 11.832", "Si -1.920 5.552 11.832", "Si 0.005 2.218 11.832", "Si -3.846 6.664 11.044", "Si 1.929 3.330 11.045", "Si -1.921 3.330 11.045", "Si 0.004 6.664 11.044", "Si 0.000 0.000 8.691", "Si 1.925 3.334 8.691", "Si -1.925 3.334 8.691", "Si 3.850 0.000 8.691", "Si 0.000 4.445 7.905", "Si 3.850 4.445 7.905", "Si 5.775 1.111 7.905", "Si 1.925 1.111 7.905", "H 0.000 4.445 6.420", "H 3.850 4.445 6.420", "H 5.775 1.111 6.420", "H 1.925 1.111 6.420", "Si -1.881 5.469 37.090", "Si 3.105 3.659 46.573", "Si 1.947 5.539 37.021", "Si 0.080 0.818 52.317", "Si -2.745 5.661 45.369", "Si -0.081 1.121 43.745", "Al 3.445 2.212 39.628", "Si 1.349 6.161 42.735", "Si 0.034 2.205 37.044", "Si -0.808 4.779 47.225", "Si 5.735 -0.078 39.885", "Si 1.693 5.577 51.479", "Si 1.679 5.881 48.408", "Si 5.804 2.817 51.201", "Si 5.240 2.252 48.216", "Si 0.170 2.167 39.398", "Si -1.952 4.410 40.026", "H 4.906 2.483 52.315", "H 0.330 1.313 53.677", "H -1.383 5.410 53.483", "H 1.671 4.153 51.835", "O -0.635 3.449 40.001", "O -1.380 3.348 47.711", "O 0.215 6.229 51.703", "O 5.084 2.388 49.819", "O 5.704 0.736 47.873", "O -1.883 5.302 41.364", "O 1.980 5.520 38.660", "O 1.983 2.989 45.616", "O 3.705 0.121 42.663", "O 2.536 4.857 47.505", "O -1.846 5.421 44.042", "O 4.368 3.600 39.980", "O 1.437 4.867 43.707", "O 2.789 6.329 52.411", "O 1.736 2.169 39.787", "O 1.092 0.759 42.673", "O 3.819 2.543 47.493", "O 0.116 5.437 48.367", "O 1.824 5.723 41.252", "O -1.873 5.408 38.728", "O -1.958 5.834 46.780", "O -0.068 2.709 44.000", "O 4.400 0.799 39.728", "O 6.158 0.695 43.228", "O 4.134 4.290 45.513", "O 0.042 4.594 45.882", "O 2.166 5.785 49.942", "O -0.477 2.026 51.377", "O -1.619 4.412 51.168", "O 1.471 0.231 51.704", "O 7.096 0.820 39.895", "O 0.202 0.308 45.125"]}, "notes_on_the_results": {"warnings": ["In r²SCAN a site in the first atomic layer of Si is only 0.00 eV over the interface's lowest and gives a shift of +1.03 eV, so the shift hangs on which is taken.", "In r²SCAN the segregation energy from Si changes by −0.29 eV at the lower density, so the main value isn't a lone dopant's."]}, "run_times": ["r²SCAN relaxation in our DFT code, 30 runs (137 to 138 atoms): 70 to 936 s each on 16 vCPUs (AMD EPYC, Intel Xeon).", "search of the dopant's sites with the learned potential PET-MAD (137 atoms): 766 s on 16 vCPUs (AMD EPYC).", "r²SCAN single point in our DFT code, 18 runs (2 to 137 atoms): 4 to 230 s each on 16 vCPUs (AMD EPYC).", "r²SCAN single point in our DFT code, 5 runs (137 to 411 atoms): 147 to 397 s each on 32 vCPUs (AMD EPYC).", "HSE06 single point in our DFT code, 5 runs (137 atoms): 82 to 248 s each on 16 vCPUs (AMD EPYC).", "HSE06 single point in our DFT code, 3 runs (137 atoms): 201 to 404 s each on 32 vCPUs (AMD EPYC).", "r²SCAN relaxation in our DFT code, 3 runs (411 atoms): 150 to 941 s each on 32 vCPUs (AMD EPYC).", "run in our DFT code that needed a larger machine (411 atoms): 472 s on 60 vCPUs (Intel Xeon).", "r²SCAN single point in our DFT code (411 atoms): 522 s on 60 vCPUs (Intel Xeon).", "r²SCAN band edges of a bulk crystal in our DFT code, 2 runs (2 atoms): 4 to 5 s each on 16 vCPUs (AMD EPYC).", "HSE06 band edges of a bulk crystal in our DFT code (2 atoms): 6 s on 16 vCPUs (AMD EPYC)."]}